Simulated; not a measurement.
{"formula": "CdInAsS", "space_group": "R3m", "property": "surface energy and band edges", "of": {"face": "(1 0 -1 1)", "terminations": ["half a plane of S, with Cd at 1.35 Å beneath it as cut", "half a plane of S, with In at 0.44 Å beneath it as cut"]}, "method": {"name": "r²SCAN+rVV10 on a slab", "program": "dft"}, "notes": ["The cut leaves half of one plane on each side, and a face that ends in a whole plane can have very different values.", "The cut breaks 5.1 Cd–S (2.59 Å), 3.4 In–As (2.59 Å) and 1.7 In–S (2.53 Å) bonds per nm², for the two new faces together.", "The slab's two sides differ, so its energy and stress are their means, and any pair of numbers is in the order of the terminations.", "The slab is bare and stoichiometric. A learned potential (PET-OMat) chose its cut."], "caution": "Some of these results are doubtful; see the notes after them.", "structure": {"cell": {"a": 4.232, "c": 20.628}, "sites": [["Cd", "3a", 0, 0, 0], ["In", "3a", 0, 0, 0.4981], ["As", "3a", 0, 0, 0.8733], ["S", "3a", 0, 0, 0.3753]], "relaxed_in": "r²SCAN+rVV10", "starting_structure": "a calculated one, made by putting other elements into a structure from the Materials Project or the Crystallography Open Database and relaxing it with the learned potential PET-OMat", "slab": {"atoms": 48, "thickness_A": 21.7, "surface_cell": {"a": 7.3, "b": 8.46, "gamma": 73.1}}}, "values": {"mean_surface_energy_J_per_m2": null, "ionisation_energy_eV": null, "electron_affinity_eV": null}, "ground_state": {"method": "r²SCAN+rVV10", "program": "dft", "energy_above_hull_meV_per_atom": 20, "magnetic_order": "none"}, "notes_on_the_results": {"notes": ["As cut, the slab seems to have an electric field inside, from a polar cut or from charge that passes between its sides, and it wasn't relaxed. Another termination of this face needn't have one. Such a field tilts a slab's levels, and makes its energy depend on its thickness. So its figures are unreliable, and none is given as a value.", "The remaining notes are on the crystal's structure and ground state.", "At its size, the gap in r²SCAN+rVV10 is typically 20 to 40% too narrow, by our tests, and can be under half the real one."], "on_the_method": {"known_error": "None applies, since it gives no value."}}, "run_times": {"this_property": ["The learned potential PET-OMat, first guess at the structure, which DFT may not use (4 atoms): 9 s on 4 vCPUs (AMD EPYC).", "The learned potential PET-OMat, screening and relaxations of candidate slabs, 3 runs (at most 128 atoms): from 33 s (1 face) to 2.9 min (12 faces) on 16 vCPUs, summing to 4.0 min.", "r²SCAN+rVV10 relaxation in a fixed cell, 7 runs (cell with vacuum): from 27 s (16 atoms, 36 k-points, 6 steps) to 93 s (40 atoms, 16 k-points, 5 steps) on 16 vCPUs (AMD EPYC), summing to 7.4 min.", "r²SCAN+rVV10 single point, 14 runs: from 18 s (16 atoms, 28 k-points, cell with vacuum) to 4.2 min (48 atoms, 56 k-points, cell with vacuum) on 16 vCPUs, summing to 17 min.", "r²SCAN+rVV10 single point, 6 runs: from 13 s (4 atoms, 256 k-points) to 1.8 min (4 atoms, 1,872 k-points) on 4 vCPUs (AMD EPYC), summing to 4.0 min.", "r²SCAN+rVV10 single point with band energies, 2 runs (40 atoms, cell with vacuum): 1.8 min (21 k-points, bands at 21 k-points) and 2.5 min (16 k-points, bands at 20 k-points) on 16 vCPUs.", "r²SCAN+rVV10 single point with band energies (4 atoms, 196 k-points, bands at 1 k-point): 9 s on 4 vCPUs (AMD EPYC).", "HSE06 single point with band energies (4 atoms, 196 k-points, bands at 1 k-point): 47 s on 16 vCPUs (Intel Xeon).", "HSE06 single point, 3 runs (cell with vacuum): from 6.8 min (16 atoms, 15 k-points) to 16 min (28 atoms, 8 k-points) on 16 vCPUs (AMD EPYC), summing to 36 min.", "Together these used 19 vCPU-hours.", "These runs were for 4 cuts of its faces together."]}}